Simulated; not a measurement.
{"formula": "BaYAgTe2Se", "space_group": "C2/m", "property": "band gap under pressure", "method": {"name": "r²SCAN+rVV10, from cells of slightly less and more volume with the shape and atoms relaxed, at 0 K", "program": "dft", "known_error": "In our tests of r²SCAN on nine mostly stiff crystals without moments, the gap's dE/d ln V was on average 1.0 eV from the measured one and its dE/dP 7 meV per GPa, though a soft crystal's error per GPa can be many times that."}, "notes": ["The slopes leave out spin–orbit coupling, which can change them.", "The remaining notes are on the crystal's structure and ground state.", "r²SCAN+rVV10 puts Cu's and Ag's filled d levels too high, so such a compound's gap is typically 0.6 to 1.1 eV too narrow, and can close.", "With spin–orbit coupling a gap in r²SCAN+rVV10 is usually too narrow, so it needn't be nearer the real one than the gap without."], "caution": "Some of these results are doubtful; see the notes after them.", "values": {"gap_slope_with_pressure_meV_per_GPa": -42.2, "gap_slope_with_log_volume_eV": 1.75, "least_direct_gap_slope_with_log_volume_eV": 0.45, "hydrostatic_bulk_modulus_GPa": 41.5}, "structure": {"cell": {"a": 14.699, "b": 4.381, "c": 11.393, "beta": 94.04}, "sites": [["Ag", "4i", 0.4698, 0, 0.2499], ["Ba", "4i", 0.2372, 0, 0.7884], ["Y", "2a", 0, 0, 0], ["Y", "2c", 0, 0, 0.5], ["Te", "4i", 0.0862, 0, 0.2557], ["Te", "4i", 0.3571, 0, 0.4322], ["Se", "4i", 0.3723, 0, 0.0425]], "relaxed_in": "r²SCAN+rVV10", "starting_structure": "a calculated one from the Open Quantum Materials Database"}, "ground_state": {"method": "r²SCAN+rVV10", "program": "dft", "energy_above_hull_meV_per_atom": 30, "band_gap_eV": 0.99, "band_gap_with_spin_orbit_eV": 0.82, "magnetic_order": "none"}, "notes_on_the_results": {"notes": ["With 2% less and more volume (steps of 0.02 in ln V), and the shape and atoms relaxed, the pressure changes by +0.87 and −0.79 GPa, which is a bulk modulus of 41.5 GPa. Each 1% of volume changes a by 0.40%, b by 0.26% and c by 0.35%, and the angles too.", "The r²SCAN+rVV10 gap changes by −35 meV when squeezed and by +35 meV when stretched, so dE/d ln V is 1.75 eV and dE/dP is −42.2 meV per GPa.", "The least direct gap changes by −7 meV when squeezed and by +11 meV when stretched, so its dE/d ln V is 0.45 eV and its dE/dP is −11.0 meV per GPa.", "A slope of under 1 eV in the volume is within the method's error, so even its sign is unsure."]}, "run_times": {"this_property": ["r²SCAN+rVV10 relaxation in a fixed cell, 7 runs (12 atoms, 108 k-points): from 13 s (4 steps) to 1.7 min (5 steps) on 16 vCPUs, summing to 4.8 min.", "r²SCAN+rVV10 single point with band energies, 3 runs (12 atoms, bands at 37 k-points): from 9 s to 11 s (both of those: 24 k-points) on 16 vCPUs (Intel Xeon), summing to 31 s.", "Together these used 85 vCPU-minutes."]}}